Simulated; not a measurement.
{"formula": "Ca5Ge2N6", "space_group": "C2/c", "property": "orbital make-up of the electronic states", "method": {"name": "r²SCAN, with Löwdin's projections of the states", "program": "our DFT code", "known_error": "In our tests on 61 crystals, our DFT code and VASP agreed within 0.05 eV on a centre and 1 point on a share nine times in ten, but another choice of orbitals often changes a share by 10 to 60% of itself, and typically moves a centre by 0.1 eV, or by 0.3 for an early metal's d and 0.7 for a metal's p."}, "notes": ["Our DFT code projects the states on free atoms' orbitals, made orthogonal by Löwdin's method, and our own script averages over energy, so counts and shares are approximate.", "A shell's centre is the mean energy of the middle 80% of its filled states, over all its element's atoms, and its marks are the means around their 10% and 90% points. Its count includes its share of the bonds, so a formally empty shell has one too.", "What a shell has below the lowest energy that is counted, as in the 2s bands of N, O and F, is left out, so its count can be short.", "Energies are from the valence-band top, and states are counted down to −12 eV, or −17 for Ge 4s. A shell may have gaps between its marks, so its centre is a mean and needn't be a level. Weight in a distant band can pull a mark far out, and the centre too.", "The shares of the highest filled and the lowest empty state are means over any states that are degenerate with them. Those within 0.3 eV can differ, since a flatter band nearby can outweigh that state.", "The empty d shell of Ca is projected on for the shares, and not for the counts.", "The d shell of Ca is wide enough to take in part of the neighbours' states, so its weight in the filled states can be too high.", "The remaining notes are on the crystal's structure and ground state.", "The gap in r²SCAN is typically 20 to 30% too narrow, by our tests."], "caution": "Some of these results are doubtful; see the notes after them.", "structure": {"cell": {"a": 10.171, "b": 6.001, "c": 12.987, "beta": 99.45}, "sites": [["Ca", "4e", 0, 0.1219, 0.25], ["Ca", "8f", 0.0753, 0.2466, 0.0055], ["Ca", "8f", 0.1513, 0.4084, 0.7157], ["Ge", "8f", 0.2199, 0.3731, 0.4201], ["N", "8f", 0.0495, 0.4587, 0.3707], ["N", "8f", 0.1522, 0.0286, 0.6553], ["N", "8f", 0.2284, 0.0482, 0.4363]], "relaxed_in": "r²SCAN", "starting_structure": "a calculated one from the Materials Project"}, "values": {"filled_shells": {"Ge 4s": {"electrons_per_atom": 1.0, "centre_eV": -10.21, "lower_mark_eV": -15.9, "upper_mark_eV": -5.6}, "Ge 4p": {"electrons_per_atom": 1.2, "centre_eV": -3.46, "lower_mark_eV": -4.3, "upper_mark_eV": -2.2}, "N 2p": {"electrons_per_atom": 4.6, "centre_eV": -1.71, "lower_mark_eV": -4.5, "upper_mark_eV": -0.4}}, "shares_within_0.3_eV_of_the_valence_band_top_percent": {"N 2p": 88, "Ca 3d": 8, "the rest": 3}, "shares_within_0.3_eV_of_the_conduction_band_bottom_percent": {"Ca 3d": 17, "N 2p": 6, "Ge 4s": 4, "the rest": 73}, "shares_of_the_highest_filled_state_percent": {"N 2p": 92, "Ca 3d": 5, "the rest": 3}, "shares_of_the_lowest_empty_state_percent": {"Ca 3d": 15, "Ge 4s": 4, "N 2p": 2, "the rest": 79}}, "ground_state": {"method": "r²SCAN", "program": "our DFT code", "energy_above_hull_meV_per_atom": 14, "magnetic_order": "none"}, "notes_on_the_results": {"notes": ["The rest of the states lies in shells that aren't named, such as most elements' outer s, or in no orbital, as between the atoms. At the conduction-band bottom it is so large that the named shells are a poor description. Most metals' empty p shells aren't projected on, so their neighbours' counts and shares take in part of that weight.", "The remaining notes are on the crystal's structure and ground state.", "The crystal lies 14 meV per atom above another structure of this formula, one built by analogy with a form of Ca₅Si₂N₆, in space group C2/m."]}, "run_times": {"this_property": ["Our DFT code, r²SCAN single point with density of states, 2 runs (26 atoms, 75 k-points, 605-point k-mesh for the density of states): 52 to 59 s each on 16 vCPUs (AMD EPYC).", "Of these, the runs added for the analysis of the shells (methods run: r²SCAN) used 14 vCPU-minutes.", "Of these, the runs added for the analysis of the band edges (methods run: r²SCAN) used 16 vCPU-minutes.", "A calculation may also rest on runs that weren't added for it."]}}